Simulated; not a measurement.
{"formula": "Sc4GeN2S", "space_group": "P-6m2", "property": "orbital make-up of the electronic states", "method": {"name": "r²SCAN, with Löwdin's projections of the states", "program": "our DFT code", "known_error": "In our tests on 61 crystals, our DFT code and VASP agreed within 0.05 eV on a centre and 1 point on a share nine times in ten, but another choice of orbitals often changes a share by 10 to 60% of itself, and typically moves a centre by 0.1 eV, or by 0.3 for an early metal's d and 0.7 for a metal's p."}, "notes": ["Our DFT code projects the states on free atoms' orbitals, made orthogonal by Löwdin's method, and our own script averages over energy, so counts and shares are approximate.", "A shell's centre is the mean energy of the middle 80% of its filled states, over all its element's atoms, and its marks are the means around their 10% and 90% points. Its count includes its share of the bonds, so a formally empty shell has one too.", "What a shell has below the lowest energy that is counted, as in the 2s bands of N, O and F, is left out, so its count can be short.", "Energies are from the Fermi level, and states are counted down to −12 eV, or −17 for Ge 4s. A shell may have gaps between its marks, so its centre is a mean and needn't be a level. Weight in a distant band can pull a mark far out, and the centre too.", "Densities of states are of both spins, and are converged to about 5%, except beside narrow peaks and in dips. Those at the Fermi level are averaged over about 0.1 eV, so beside a steep edge they take in its tail.", "The rest of the states lies in shells that aren't named, such as most elements' outer s, or in no orbital, as between the atoms. Most metals' empty p shells aren't projected on, so their neighbours' counts and shares take in part of that weight.", "The d shell of Sc is wide enough to take in part of the neighbours' states, so its weight in the filled states and at the Fermi level can be too high."], "structure": {"cell": {"a": 3.304, "c": 12.598}, "sites": [["Sc", "2g", 0, 0, 0.3599], ["Sc", "2h", "1/3", "2/3", 0.1693], ["Ge", "1a", 0, 0, 0], ["N", "2i", "2/3", "1/3", 0.2658], ["S", "1d", "1/3", "2/3", 0.5]], "relaxed_in": "r²SCAN", "starting_structure": "a calculated one from the Open Quantum Materials Database"}, "values": {"filled_shells": {"Sc 3d": {"electrons_per_atom": 1.7, "centre_eV": -3.12, "lower_mark_eV": -5.8, "upper_mark_eV": -0.3}, "Ge 4s": {"electrons_per_atom": 1.5, "centre_eV": -8.47, "lower_mark_eV": -10.2, "upper_mark_eV": -5.4}, "Ge 4p": {"electrons_per_atom": 3.0, "centre_eV": -2.52, "lower_mark_eV": -5.6, "upper_mark_eV": -1.1}, "N 2p": {"electrons_per_atom": 4.2, "centre_eV": -4.28, "lower_mark_eV": -5.3, "upper_mark_eV": -3.5}, "S 3p": {"electrons_per_atom": 4.8, "centre_eV": -4.84, "lower_mark_eV": -6.5, "upper_mark_eV": -2.9}}, "states_at_the_fermi_level_per_eV_per_atom": 0.29, "mean_states_per_eV_per_atom_in_ranges_from_the_fermi_level": {"−1.5 to 0 eV": 0.2, "−0.3 to 0 eV": 0.29, "0 to 0.3 eV": 0.33, "0 to 1.5 eV": 0.43}, "shares_at_the_fermi_level_percent": {"Sc 3d": 86, "Ge 4p": 6, "N 2p": 2, "S 3p": 1, "the rest": 4}, "states_at_the_fermi_level_per_eV_per_atom_of_its_element": {"Sc 3d": 0.5, "Ge 4s": 0.009, "Ge 4p": 0.15, "N 2p": 0.023, "S 3p": 0.032}}, "ground_state": {"method": "r²SCAN", "program": "our DFT code", "energy_above_hull_meV_per_atom": 91, "magnetic_order": "none"}, "notes_on_the_results": {"notes": ["Within 1.5 eV of the Fermi level the density of states, per eV and atom and averaged over about 0.1 eV, is highest (0.72) at +1.40 eV. Within 1.5 eV of the Fermi level it is lowest (0.072) at the lower end of that range."]}, "run_times": {"this_property": ["Our DFT code, r²SCAN single point with density of states (8 atoms, 432 k-points, 3,174-point k-mesh for the density of states): 35 s on 4 vCPUs (AMD EPYC)."]}}